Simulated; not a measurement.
{"formula": "CdSnSbP", "space_group": "Cc", "property": "electric field gradients and quadrupole couplings", "method": {"name": "r²SCAN+rVV10", "program": "dft", "known_error": "In our tests on 74 crystals, 83 quadrupole couplings of various elements lay typically 10% from the measured ones, and within 25% four times in five, though small ones can be far off."}, "notes": ["The gradients are for atoms at rest. Vzz is the tensor's principal value of largest size. A coupling is the size of eQVzz/h, for the isotope's tabulated quadrupole moment Q (Stone, IAEA, INDC(NDS)-0833, 2021).", "Spin–orbit coupling is left out, which can move the gradients at and beside Sn and Sb. In our tests it moved some heavy elements' by next to nothing, and Bi's in Bi₂Se₃ by over half.", "The remaining notes are on the crystal's structure and ground state.", "The ground state's two gaps alone don't show whether spin–orbit coupling has inverted the bands."], "caution": "Some of these results are doubtful; see the notes after them.", "structure": {"cell": {"a": 8.801, "b": 8.81, "c": 7.432, "beta": 125.24}, "sites": [["Cd", "4a", 0, 0.1485, 0], ["Sn", "4a", 0.0355, 0.3877, 0.5012], ["Sb", "4a", 0.1457, 0.121, 0.7504], ["P", "4a", 0.1446, 0.3806, 0.251]], "relaxed_in": "r²SCAN+rVV10", "starting_structure": "a calculated one from the Open Quantum Materials Database"}, "values": {"sites": {"Cd": {"Vzz_1e21_V_per_m2": 5.23, "asymmetry": 0.96}, "Sn": {"Vzz_1e21_V_per_m2": -1.14, "asymmetry": 0.53}, "Sb": {"Vzz_1e21_V_per_m2": -26.4, "asymmetry": 0.61, "Vzz_axis": "at 86° to its shortest bond (to Sn)", "isotope": "121Sb", "quadrupole_coupling_size_MHz": 347, "highest_NQR_line_MHz": 97.8}, "P": {"Vzz_1e21_V_per_m2": -5.64, "asymmetry": 0.89}}}, "ground_state": {"method": "r²SCAN+rVV10", "program": "dft", "energy_above_hull_meV_per_atom": 20, "magnetic_order": "none"}, "notes_on_the_results": {"notes": ["By Löwdin's projections, Sb's p orbital along the axis of Vzz holds 1.58 electrons, and the two across it 1.14 each on average. These counts move charge from anions to cations, so they compare only between sites with like neighbours, and to about 0.03 electron. In our tests such counts followed large changes of a gradient, but not always those of about 10%.", "Where the asymmetry is near 1, Vzz's sign and axis say little.", "The remaining notes are on the crystal's structure and ground state.", "In r²SCAN+rVV10, a gap as narrow as this crystal's is often half the real one, or less."]}, "run_times": {"this_property": ["r²SCAN+rVV10 single point with electric field gradients (8 atoms, 180 k-points): 24 s on 4 vCPUs (AMD EPYC).", "r²SCAN+rVV10 single point (8 atoms, 180 k-points): 38 s on 4 vCPUs (AMD EPYC).", "Together these used 4.1 vCPU-minutes."]}}